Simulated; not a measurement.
{"formula": "Y2O3", "space_group": "Ia-3", "property": "core-level binding energy in X-ray photoemission", "of": {"line": "O 1s"}, "method": {"name": "HSE06 without the valence electrons' spin–orbit coupling, with a core electron taken out of one atom in a supercell of 40 atoms, and the valence electrons relaxed (ΔSCF)", "program": "our DFT code", "known_error": "In our tests without moments, this calculation in HSE06 missed 25 measured lines of B to Ti by 0.45 eV on average, mostly on the low side."}, "notes": ["The hole leaves the supercell charged. Our DFT code adds 0.66 eV for its periodic images, with the electrons' permittivity of 3.7 that it gives in r²SCAN.", "Counted from the valence band's top, an energy tells as much of that top as of the atom's charge, and a spectrum that is counted from the Fermi level would lie higher.", "The energies are the calculation's own, with no measured line to set their scale. In the supercell, our DFT code's search for a lower state of the electrons was off. Satellites, vibrations and surfaces are left out.", "The remaining notes are on the crystal's structure and ground state.", "The gap in r²SCAN is typically 20 to 30% too narrow, by our tests."], "caution": "The crystal's structure or ground state is in some doubt; see the notes after the results.", "structure": {"cell": {"a": 10.61}, "sites": [["Y", "8a", 0, 0, 0], ["Y", "24d", 0.2826, 0, 0.25], ["O", "48e", 0.0983, 0.1408, 0.6299]], "relaxed_in": "r²SCAN", "starting_structure": "a measured one from the Crystallography Open Database"}, "values": {"binding_energy_from_the_valence_band_top_eV": 525.99, "counted_from": "the valence band's top"}, "ground_state": {"method": "r²SCAN", "program": "our DFT code", "energy_above_hull_meV_per_atom": 0, "magnetic_order": "none"}, "notes_on_the_results": {"notes": ["The same calculation in plain r²SCAN gives 527.41 eV. Part of that difference is the core's own, and alike in all of the element's crystals.", "The remaining notes are on the crystal's structure and ground state.", "Only estimates put some other structures of this formula higher, so one may still be lower. They rest partly on a stored DFT result in ABINIT's r²SCAN, shifted by a fit to the scale of our DFT code's r²SCAN, and partly on structures that a learned potential relaxed, and DFT didn't."]}, "run_times": {"this_property": ["Our DFT code, HSE06 single point (40 atoms, 2×2×2 k-mesh): 19 s on 16 vCPUs (AMD EPYC).", "Our DFT code, r²SCAN DFPT permittivity and Born charges with their ground state (40 atoms, 3×3×3 k-mesh, 3×3×3 k-mesh for the density and further k-points of its own for the field's response): 33 s on 16 vCPUs (AMD EPYC).", "pydefect, image-charge correction: 3 s on 4 vCPUs (AMD EPYC).", "Our DFT code, HSE06 ΔSCF core-level binding energy from a ground state and a spin-polarised core-hole run (40 atoms, 2×2×2 k-mesh): 16 min on 16 vCPUs (AMD EPYC).", "Our DFT code, r²SCAN single point (40 atoms, 2×2×2 k-mesh): 8 s on 4 vCPUs (AMD EPYC).", "Our DFT code, r²SCAN ΔSCF core-level binding energy from a ground state and a spin-polarised core-hole run (40 atoms, 2×2×2 k-mesh): 32 s on 16 vCPUs (AMD EPYC).", "Together these used 4.7 vCPU-hours."]}}